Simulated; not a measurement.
{"formula": "K4La3CeS8", "space_group": "R-3m", "property": "Bader charges", "method": {"name": "r²SCAN+rVV10, with Bader's analysis of the density", "program": "our DFT code", "known_error": "In our tests on over 100 crystals, our DFT code's and VASP's mean charges of an element differed by 0.01 e in the median, and by about 0.3 e at most, in perchlorates, where our DFT code's match a calculation with all the electrons."}, "notes": ["A Bader charge is not an oxidation state: in a salt it's usually smaller, and in an alloy it also counts how the atoms share the space.", "Our own script averages the atoms' charges, and gives any maximum of the density on a bond between two like atoms of a non-metal or metalloid to those atoms.", "The remaining notes are on the crystal's structure and ground state.", "r²SCAN leaves the 4f electron of trivalent Ce at the Fermi level, which can make an insulator a metal. A partly filled 4f shell has several states in r²SCAN, and a calculation can end in one that is up to 0.1 eV per atom above the lowest.", "r²SCAN+rVV10 can choose the wrong magnetic order, or give one to a crystal that really has none."], "caution": "The crystal's structure or ground state is in some doubt; see the notes after the results.", "structure": {"cell": {"a": 8.518, "c": 21.764}, "sites": [["K", "3a", 0, 0, 0], ["K", "9e", 0.5, 0, 0], ["La", "9d", 0.5, 0, 0.5], ["Ce", "3b", 0, 0, 0.5], ["S", "6c", 0, 0, 0.2375], ["S", "18h", 0.1654, 0.8346, 0.5705]], "relaxed_in": "r²SCAN+rVV10", "starting_structure": "a calculated one from the Alexandria database"}, "values": {"mean_charges_e": {"K": 0.81, "La": 1.92, "Ce": 1.89, "S": -1.36}, "mean_basin_volumes_Å3": {"K": 21.4, "La": 21.4, "Ce": 20.8, "S": 35.7}}, "ground_state": {"method": "r²SCAN+rVV10", "program": "our DFT code", "energy_above_hull_meV_per_atom": 0, "magnetic_order": "ferromagnetic", "kind_of_order_is_decided_in_this_method": false}, "notes_on_the_results": {"notes": ["The remaining notes are on the crystal's structure and ground state.", "The magnetic order is undecided, since the lowest states are too close to rank with confidence. The spins lie 8.5 Å or more apart and hardly couple, so they would be paramagnetic at all but the lowest temperatures.", "Beside the open 4f shell of trivalent Ce, the gap in r²SCAN+rVV10 usually opens at the 4f levels, and one of this size was typically a third of HSE06's in our tests."]}, "run_times": {"this_property": ["Our DFT code, r²SCAN+rVV10 single point with Bader charges (16 atoms, 128 k-points, spin-polarised): 41 s on 16 vCPUs (Intel Xeon)."]}}